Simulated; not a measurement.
{"formula": "Pu2TeI2", "space_group": "R-3m", "property": "band gap", "method": {"name": "HSE06, without phonons or spin–orbit coupling", "program": "dft"}, "notes": ["HSE06 exaggerates a metal's splitting of the spins, and can make a half-metal of one that really has no such gap, or no moments.", "The calculation keeps the crystal's symmetry, so it could miss a gap that needs orbitals or charges to order, or atoms to pair.", "The remaining notes are on the crystal's structure and ground state.", "A partly filled 5f shell has several states in r²SCAN, and a calculation can end in one that is up to 0.1 eV per atom above the lowest, with another gap and another ranking of the magnetic orders. In our tests, r²SCAN's volumes for metals with moments on plutonium ran from 6% too small to 10% too large.", "The ground state's moments on plutonium are the spins alone, without the orbital moments that spin–orbit coupling brings. The real moments on plutonium, and their order, may be quite different, and in many such metals they vanish.", "DFT can miss strong correlation in the 5f bands of plutonium, so the real states at the Fermi level may be quite different.", "Without a U, r²SCAN+rVV10 can turn an insulating oxide or halide with moments into a metal.", "r²SCAN+rVV10 can give a metal moments that are too large, or that the real one lacks, and can choose the wrong order."], "caution": "Some of these results are doubtful; see the notes after them.", "values": {"band_gap_eV": 0.0, "gap_of_one_spin_eV": 3.14}, "structure": {"cell": {"a": 4.392, "c": 32.701}, "sites": [["Pu", "6c", 0, 0, 0.3898], ["Te", "3a", 0, 0, 0], ["I", "6c", 0, 0, 0.2175]], "relaxed_in": "r²SCAN+rVV10", "starting_structure": "a calculated one, made by putting other elements into a structure from the Materials Project or the Crystallography Open Database and relaxing it with the learned potential PET-OMat"}, "ground_state": {"method": "r²SCAN+rVV10", "program": "dft", "energy_above_hull_meV_per_atom": 0, "band_gap_eV": 0.0, "band_gap_with_spin_orbit_eV": 0.0, "magnetic_order": "ferromagnetic", "kind_of_order_is_decided_in_this_method": false}, "notes_on_the_results": {"notes": ["It is a half-metal in HSE06: the minority spin has a gap of 3.14 eV, with the Fermi level about 2.7 eV above the gap's lower edge.", "In r²SCAN+rVV10 it isn't a half-metal.", "The remaining notes are on the crystal's structure and ground state.", "The magnetic order is undecided, since the lowest states are too close to rank with confidence.", "Spin–orbit coupling takes the ground state's density of states at the Fermi level from 0.44 to 1.52 per eV per atom. So large a change may come from a sharp peak, and is then unreliable."], "on_the_method": {"known_error": "In our tests HSE06 and r²SCAN disagreed on which magnets are half-metals, as on Co₂MnSi and Co₂FeSi, and we have no test of one spin's gap against measurement."}}, "run_times": {"this_property": ["HSE06 single point with band energies, 4 runs (5 atoms, 100 k-points, bands at 4 k-points, spin-polarised): 2.6 to 11 min each on 16 vCPUs, summing to 25 min.", "PBEsol+U single point, 3 runs (5 atoms, 16 k-points, spin-polarised): 4 to 11 s each on 4 vCPUs, summing to 24 s.", "PBEsol+U search for the lowest filling of the orbitals (5 atoms, 16 k-points, spin-polarised, light settings): 17 s on 4 vCPUs (Intel Xeon).", "Together these used 6.6 vCPU-hours."]}}